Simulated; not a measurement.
{"series": "Responses to fields and strains: AlN with 20 Sc on cation sites, in a cell of 48 formula units, as a film", "what_changes": "the strain", "about": "These values are gathered from the members' own records, and the series may have further members that aren't given here. A pair of members is compared in the methods that have both. The methods disagree on it if two put it in opposite orders, each by more than any stated margin, and it's otherwise too close to tell if one is within that margin. Signs are counted likewise. A percentage is null where the mean size is within the margin. Agreement between methods doesn't show that they're right.", "quantities": [{"quantity": "the wurtzite phase's static permittivity along c", "methods_and_checks": ["DFT, for one domain at 0 K, from structures that the learned potential PET-MAD proposed. Each functional has its own relaxations. Against measurements, the static permittivity of stress-free cells in r²SCAN+rVV10 had errors of −35 to +15% (9 values) in AlN and its alloys."], "members": [{"member": "-3%", "r²SCAN+rVV10": 11.74, "r²SCAN": 11.72, "PBEsol": 12.6, "LDA": 12.54}, {"member": "-2%", "r²SCAN+rVV10": 12.31, "r²SCAN": 12.26, "PBEsol": 13.27, "LDA": 13.27}, {"member": "-1%", "r²SCAN+rVV10": 13.06, "r²SCAN": 12.95, "PBEsol": 14.16, "LDA": 14.27}, {"member": "0%", "r²SCAN+rVV10": 14.07, "r²SCAN": 13.87, "PBEsol": 15.43, "LDA": 15.75}, {"member": "1%", "r²SCAN+rVV10": 15.52, "r²SCAN": 15.16, "PBEsol": 17.42, "LDA": 18.2}, {"member": "2%", "r²SCAN+rVV10": 17.65, "r²SCAN": 17.07, "PBEsol": 20.6, "LDA": 21.69}, {"member": "3%", "r²SCAN+rVV10": 20.09, "r²SCAN": 19.53, "PBEsol": 27.32}], "agreement": {"margin": 0.05, "all methods": {"on_each_member's_sign": {"agree": 7, "disagree": 0}, "on_each_pair's_order": {"agree": 21, "disagree": 0}}, "r²SCAN against r²SCAN+rVV10": {"on_each_member's_sign": {"agree": 7, "disagree": 0}, "on_each_pair's_order": {"agree": 21, "disagree": 0}, "mean_difference": -0.269, "mean_absolute_difference_as_percent_of_the_mean_size": 1.8, "mean_absolute_difference_in_changes_between_members_as_percent_of_their_mean_size": 7.7}, "PBEsol against r²SCAN+rVV10": {"on_each_member's_sign": {"agree": 7, "disagree": 0}, "on_each_pair's_order": {"agree": 21, "disagree": 0}, "mean_difference": 2.34, "mean_absolute_difference_as_percent_of_the_mean_size": 15.7, "mean_absolute_difference_in_changes_between_members_as_percent_of_their_mean_size": 62.6}, "LDA against r²SCAN+rVV10": {"on_each_member's_sign": {"agree": 6, "disagree": 0}, "on_each_pair's_order": {"agree": 15, "disagree": 0}, "mean_difference": 1.89, "mean_absolute_difference_as_percent_of_the_mean_size": 13.5, "mean_absolute_difference_in_changes_between_members_as_percent_of_their_mean_size": 54.3}}}, {"quantity": "the wurtzite phase's e33, in C/m²", "methods_and_checks": ["DFT, for one domain at 0 K, from structures that the learned potential PET-MAD proposed. Each functional has its own relaxations. Against measurements, the constants e of stress-free cells in r²SCAN+rVV10 had errors of −13 to +24% (14 values) in AlN and its alloys."], "members": [{"member": "-3%", "r²SCAN+rVV10": 1.64, "r²SCAN": 1.52, "PBEsol": 1.77, "LDA": 1.99}, {"member": "-2%", "r²SCAN+rVV10": 2.01, "r²SCAN": 1.87, "PBEsol": 2.18, "LDA": 2.43}, {"member": "-1%", "r²SCAN+rVV10": 2.42, "r²SCAN": 2.27, "PBEsol": 2.64, "LDA": 2.95}, {"member": "0%", "r²SCAN+rVV10": 2.88, "r²SCAN": 2.7, "PBEsol": 3.17, "LDA": 3.53}, {"member": "1%", "r²SCAN+rVV10": 3.39, "r²SCAN": 3.2, "PBEsol": 3.8, "LDA": 4.19}, {"member": "2%", "r²SCAN+rVV10": 3.93, "r²SCAN": 3.73, "PBEsol": 4.49, "LDA": 4.97}, {"member": "3%", "r²SCAN+rVV10": 4.45, "r²SCAN": 4.22, "PBEsol": 6.19}], "agreement": {"margin": 0.015, "all methods": {"on_each_member's_sign": {"agree": 7, "disagree": 0}, "on_each_pair's_order": {"agree": 21, "disagree": 0}}, "r²SCAN against r²SCAN+rVV10": {"on_each_member's_sign": {"agree": 7, "disagree": 0}, "on_each_pair's_order": {"agree": 21, "disagree": 0}, "mean_difference": -0.173, "mean_absolute_difference_as_percent_of_the_mean_size": 5.8, "mean_absolute_difference_in_changes_between_members_as_percent_of_their_mean_size": 3.7}, "PBEsol against r²SCAN+rVV10": {"on_each_member's_sign": {"agree": 7, "disagree": 0}, "on_each_pair's_order": {"agree": 21, "disagree": 0}, "mean_difference": 0.503, "mean_absolute_difference_as_percent_of_the_mean_size": 17.0, "mean_absolute_difference_in_changes_between_members_as_percent_of_their_mean_size": 43.8}, "LDA against r²SCAN+rVV10": {"on_each_member's_sign": {"agree": 6, "disagree": 0}, "on_each_pair's_order": {"agree": 15, "disagree": 0}, "mean_difference": 0.632, "mean_absolute_difference_as_percent_of_the_mean_size": 23.3, "mean_absolute_difference_in_changes_between_members_as_percent_of_their_mean_size": 29.3}}}, {"quantity": "the wurtzite phase's d33 with its plane clamped, in pm/V", "methods_and_checks": ["DFT, for one domain at 0 K, from structures that the learned potential PET-MAD proposed. Each functional has its own relaxations. Against measurements, the constants d of stress-free cells in r²SCAN+rVV10 had errors of −22 to +28% (9 values) in AlN and its alloys."], "members": [{"member": "-3%", "r²SCAN+rVV10": 6.32, "r²SCAN": 5.73, "PBEsol": 7.61, "LDA": 8.68}, {"member": "-2%", "r²SCAN+rVV10": 8.83, "r²SCAN": 7.99, "PBEsol": 10.81, "LDA": 12.44}, {"member": "-1%", "r²SCAN+rVV10": 12.3, "r²SCAN": 11.09, "PBEsol": 15.48, "LDA": 18.03}, {"member": "0%", "r²SCAN+rVV10": 17.14, "r²SCAN": 15.36, "PBEsol": 22.4, "LDA": 26.02}, {"member": "1%", "r²SCAN+rVV10": 23.62, "r²SCAN": 21.31, "PBEsol": 32.33, "LDA": 36.54}, {"member": "2%", "r²SCAN+rVV10": 31.39, "r²SCAN": 28.79, "PBEsol": 46.02, "LDA": 55.58}, {"member": "3%", "note": "Its own record lists a doubt. The wurtzite phase's softest strain has a modulus of 106 GPa in r²SCAN+rVV10, 113 GPa in r²SCAN and 40 GPa in PBEsol, so the constants d that involve it are uncertain.", "r²SCAN+rVV10": 42.07, "r²SCAN": 37.5, "PBEsol": 154.36}], "agreement": {"margin": 0.05, "all methods": {"on_each_member's_sign": {"agree": 7, "disagree": 0}, "on_each_pair's_order": {"agree": 21, "disagree": 0}}, "r²SCAN against r²SCAN+rVV10": {"on_each_member's_sign": {"agree": 7, "disagree": 0}, "on_each_pair's_order": {"agree": 21, "disagree": 0}, "mean_difference": -1.99, "mean_absolute_difference_as_percent_of_the_mean_size": 9.8, "mean_absolute_difference_in_changes_between_members_as_percent_of_their_mean_size": 10.1}, "PBEsol against r²SCAN+rVV10": {"on_each_member's_sign": {"agree": 7, "disagree": 0}, "on_each_pair's_order": {"agree": 21, "disagree": 0}, "mean_difference": 21.0, "mean_absolute_difference_as_percent_of_the_mean_size": 104.0, "mean_absolute_difference_in_changes_between_members_as_percent_of_their_mean_size": 222.3}, "LDA against r²SCAN+rVV10": {"on_each_member's_sign": {"agree": 6, "disagree": 0}, "on_each_pair's_order": {"agree": 15, "disagree": 0}, "mean_difference": 9.62, "mean_absolute_difference_as_percent_of_the_mean_size": 57.9, "mean_absolute_difference_in_changes_between_members_as_percent_of_their_mean_size": 80.3}}}, {"quantity": "the wurtzite phase's thickness coupling kt², in %", "methods_and_checks": ["DFT, for one domain at 0 K, from structures that the learned potential PET-MAD proposed. Each functional has its own relaxations. Against measurements, the coupling of stress-free cells in r²SCAN+rVV10 had errors of −4 to +94% (7 values) in AlN and its alloys."], "members": [{"member": "-3%", "r²SCAN+rVV10": 9.1, "r²SCAN": 7.7, "PBEsol": 10.8, "LDA": 13.5}, {"member": "-2%", "r²SCAN+rVV10": 14.0, "r²SCAN": 12.1, "PBEsol": 16.7, "LDA": 20.5}, {"member": "-1%", "r²SCAN+rVV10": 20.5, "r²SCAN": 18.0, "PBEsol": 24.6, "LDA": 29.6}, {"member": "0%", "r²SCAN+rVV10": 28.4, "r²SCAN": 25.2, "PBEsol": 34.2, "LDA": 39.7}, {"member": "1%", "r²SCAN+rVV10": 36.9, "r²SCAN": 33.7, "PBEsol": 44.3, "LDA": 48.8}, {"member": "2%", "r²SCAN+rVV10": 44.1, "r²SCAN": 41.5, "PBEsol": 53.1, "LDA": 59.0}, {"member": "3%", "r²SCAN+rVV10": 51.3, "r²SCAN": 47.8, "PBEsol": 79.8}], "agreement": {"margin": 0.15, "all methods": {"on_each_member's_sign": {"agree": 7, "disagree": 0}, "on_each_pair's_order": {"agree": 21, "disagree": 0}}, "r²SCAN against r²SCAN+rVV10": {"on_each_member's_sign": {"agree": 7, "disagree": 0}, "on_each_pair's_order": {"agree": 21, "disagree": 0}, "mean_difference": -2.61, "mean_absolute_difference_as_percent_of_the_mean_size": 9.0, "mean_absolute_difference_in_changes_between_members_as_percent_of_their_mean_size": 4.7}, "PBEsol against r²SCAN+rVV10": {"on_each_member's_sign": {"agree": 7, "disagree": 0}, "on_each_pair's_order": {"agree": 21, "disagree": 0}, "mean_difference": 8.46, "mean_absolute_difference_as_percent_of_the_mean_size": 29.0, "mean_absolute_difference_in_changes_between_members_as_percent_of_their_mean_size": 47.4}, "LDA against r²SCAN+rVV10": {"on_each_member's_sign": {"agree": 6, "disagree": 0}, "on_each_pair's_order": {"agree": 15, "disagree": 0}, "mean_difference": 9.68, "mean_absolute_difference_as_percent_of_the_mean_size": 38.0, "mean_absolute_difference_in_changes_between_members_as_percent_of_their_mean_size": 28.2}}}, {"quantity": "the wurtzite phase's C33, in GPa", "methods_and_checks": ["DFT, for one domain at 0 K, from structures that the learned potential PET-MAD proposed. Each functional has its own relaxations. Against measurements, the stiffness of stress-free cells in r²SCAN+rVV10 had errors of −16 to +14% (19 values) in AlN and its alloys."], "members": [{"member": "-3%", "r²SCAN+rVV10": 259.0, "r²SCAN": 265.0, "PBEsol": 233.0, "LDA": 230.0}, {"member": "-2%", "r²SCAN+rVV10": 227.0, "r²SCAN": 234.0, "PBEsol": 201.0, "LDA": 196.0}, {"member": "-1%", "r²SCAN+rVV10": 197.0, "r²SCAN": 204.0, "PBEsol": 170.0, "LDA": 163.0}, {"member": "0%", "r²SCAN+rVV10": 168.0, "r²SCAN": 176.0, "PBEsol": 142.0, "LDA": 136.0}, {"member": "1%", "r²SCAN+rVV10": 144.0, "r²SCAN": 150.0, "PBEsol": 117.0, "LDA": 115.0}, {"member": "2%", "r²SCAN+rVV10": 125.0, "r²SCAN": 129.0, "PBEsol": 98.0, "LDA": 89.0}, {"member": "3%", "r²SCAN+rVV10": 106.0, "r²SCAN": 113.0, "PBEsol": 40.0}], "agreement": {"margin": 1.5, "all methods": {"on_each_member's_sign": {"agree": 7, "disagree": 0}, "on_each_pair's_order": {"agree": 21, "disagree": 0}}, "r²SCAN against r²SCAN+rVV10": {"on_each_member's_sign": {"agree": 7, "disagree": 0}, "on_each_pair's_order": {"agree": 21, "disagree": 0}, "mean_difference": 6.43, "mean_absolute_difference_as_percent_of_the_mean_size": 3.7, "mean_absolute_difference_in_changes_between_members_as_percent_of_their_mean_size": 2.1}, "PBEsol against r²SCAN+rVV10": {"on_each_member's_sign": {"agree": 7, "disagree": 0}, "on_each_pair's_order": {"agree": 21, "disagree": 0}, "mean_difference": -32.1, "mean_absolute_difference_as_percent_of_the_mean_size": 18.4, "mean_absolute_difference_in_changes_between_members_as_percent_of_their_mean_size": 17.2}, "LDA against r²SCAN+rVV10": {"on_each_member's_sign": {"agree": 6, "disagree": 0}, "on_each_pair's_order": {"agree": 15, "disagree": 0}, "mean_difference": -31.8, "mean_absolute_difference_as_percent_of_the_mean_size": 17.1, "mean_absolute_difference_in_changes_between_members_as_percent_of_their_mean_size": 5.4}}}]}